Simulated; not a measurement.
{"formula": "ScRuSi", "space_group": "Pnma", "property": "plasma frequency and Fermi velocity", "method": {"name": "r²SCAN", "program": "The DFT code and BoltzTraP2 26.3.1", "known_error": "In our tests on 28 metals, its plasma frequencies missed the measured ones by 13% in the median and were mostly too high, most of all in the magnets Fe and FeSn, at 1.7 and 2.6 times the measured."}, "notes": ["BoltzTraP2 interpolated the bands from 470 irreducible k-points. The sums over the Fermi surface are at 300 K, without spin–orbit coupling. The plasma frequency is Drude's, unscreened. All electrons are taken to have one mean free path λ, which isn't calculated. Correlations that make electrons heavier are left out.", "The remaining notes are on the crystal's structure and ground state.", "A real form can lie above another if it is made at high pressure or temperature. DFT can also misrank two forms, as r²SCAN puts rutile above anatase, and hcp Co above bcc."], "values": {"plasma_frequency_eV": 3.27, "rms_fermi_velocity_1e5_m_per_s": 2.79, "resistivity_times_mean_free_path_1e-16_ohm_m2": 13.7, "lowest_plasma_frequency_eV": 2.35, "highest_plasma_frequency_eV": 4.04, "resistivity_times_mean_free_path_along_best_axis_1e-16_ohm_m2": 9.7, "resistivity_times_mean_free_path_along_worst_axis_1e-16_ohm_m2": 23.9}, "structure": {"cell": {"a": 6.65, "b": 4.157, "c": 6.924}, "sites": [["Sc", "4c", 0.0079, 0.25, 0.1875], ["Ru", "4c", 0.3433, 0.25, 0.9387], ["Si", "4c", 0.2036, 0.25, 0.611]], "relaxed_in": "r²SCAN", "starting_structure": "a calculated one from the Materials Project"}, "ground_state": {"method": "r²SCAN", "program": "dft", "energy_above_hull_meV_per_atom": 32, "magnetic_order": "none"}, "notes_on_the_results": {"notes": ["The plasma frequency is 4.04 eV along b, 3.20 along c and 2.35 along a, with a root mean square of 3.27. On their own k-mesh, these sums have 0.84 states per eV and atom at the Fermi level.", "The resistivity times λ is 9.70 × 10⁻¹⁶ Ω m² along b, 13.6 along c and 23.9 along a, with a harmonic mean of 13.7.", "The remaining notes are on the crystal's structure and ground state.", "The crystal lies 32 meV per atom above another structure of this formula, one from the Materials Project in space group P-62m."]}, "run_times": {"this_property": ["r²SCAN single point with band energies, 5 runs (12 atoms, 224 k-points): from 11 s (bands at 192 k-points) to 16 s (bands at 470 k-points) on 16 vCPUs (AMD EPYC), summing to 66 s.", "BoltzTraP2, band interpolation and Boltzmann transport, 3 runs (12 atoms): from 2 s (6 bands, 81 irreducible k-points) to 3 s (7 bands, 470 irreducible k-points) on 4 vCPUs (Intel Xeon), summing to 8 s.", "Together these used 18 vCPU-minutes."]}}